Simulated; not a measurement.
{"formula": "RuAs2", "space_group": "Pnnm", "property": "lattice thermal conductivity", "of": {"temperature_K": 600}, "method": {"name": "the phonons' Boltzmann equation with three-phonon, four-phonon and isotope scattering, and wave-like tunnelling between branches, on forces from r²SCAN", "program": "The DFT code, phono3py 4.13 and FourPhonon 1.3, with our own scripts for the force constants", "known_error": "In our test of r²SCAN near 300 K on 44 crystals that are bonded in three dimensions, it lay typically 13% above single crystals' measured values and 50% above polycrystals', and one in ten was off by a factor of 2."}, "notes": ["The conductivity is a mean over directions, for the perfect lattice as it is at 0 K, whether or not that survives to this temperature.", "The force constants were fitted to the forces in 156 randomly displaced supercells, with Born charges found by perturbation theory with r²SCAN.", "The strongest bonds set the cubic forces' share, which says little of a loosely held atom.", "The carriers' medians are weighted by the heat that each mode carries, and that of the free path needn't be the product of the other two. These medians follow whichever modes still carry the heat, so more scattering can raise them.", "Branches are counted from the lowest at each wavevector.", "The phonons' mesh has 2,079 wavevectors, and a listed mode's share of the heat is that of all its equivalent wavevectors together. The modes nearest Γ also stand for the longer waves that the mesh misses, so their shares, and those of the lowest frequencies, depend on the mesh.", "Tunnelling between branches is in the conductivity, and is left out of the shares of the heat and of the medians.", "The grains' walls are taken to scatter every phonon. The values by axis within one grain have the bulk crystal's tunnelling.", "Wavevectors q are in the reciprocal axes of the conventional cell."], "values": {"conductivity_W_per_m_K": 17, "conductivity_by_axis_W_per_m_K": {"a": 16, "b": 16, "c": 18}, "isotopically_pure_conductivity_W_per_m_K": 17, "conductivity_in_100_nm_grains_W_per_m_K": 12, "conductivity_by_axis_within_one_100_nm_grain_W_per_m_K": {"a": 11, "b": 12, "c": 13}, "frequency_below_which_heat_is_carried_in_100_nm_grains_cm-1": {"50%": 140, "90%": 216}, "percent_of_heat_by_the_lowest_three_branches_in_100_nm_grains": 51, "lattice_thermal_diffusivity_mm2_per_s": 6.9, "isochoric_heat_capacity_MJ_per_m3_K": 2.4, "heat_carriers": {"median_free_path_nm": 22, "median_speed_km_per_s": 2.6, "median_lifetime_ps": 9.3, "percent_of_heat_capacity_that_carries_half_the_heat": 5.8}, "frequency_below_which_heat_is_carried_cm-1": {"50%": 119, "90%": 210}, "percent_of_heat_by_frequency_cm-1": {"0 to 25": 4, "25 to 50": 13, "50 to 75": 10, "75 to 100": 12, "100 to 125": 14, "125 to 150": 10, "150 to 175": 12, "175 to 200": 11, "200 to 225": 9, "225 to 250": 4, "over 250": 2}, "percent_of_heat_by_branch": {"1": 22, "2": 17, "3": 22, "4": 8, "5": 4, "6": 4, "7 to 18": 24}, "modes_that_carry_the_most_heat": [{"branch": 3, "at": "q = (1/11, 0, 0)", "equivalent_wavevectors": 2, "frequency_cm-1": 35, "speed_km_per_s": 6.2, "lifetime_ps": 79, "percent_of_heat": 1.4}, {"branch": 3, "at": "q = (0, 1/9, 1/21)", "equivalent_wavevectors": 4, "frequency_cm-1": 46, "speed_km_per_s": 6.0, "lifetime_ps": 38, "percent_of_heat": 1.1}, {"branch": 1, "at": "q = (1/11, 1/9, 1/21)", "equivalent_wavevectors": 8, "frequency_cm-1": 33, "speed_km_per_s": 3.4, "lifetime_ps": 63, "percent_of_heat": 1.0}, {"branch": 3, "at": "q = (0, 0, 1/21)", "equivalent_wavevectors": 2, "frequency_cm-1": 31, "speed_km_per_s": 5.8, "lifetime_ps": 68, "percent_of_heat": 0.9}, {"branch": 1, "at": "q = (0, 0, 1/21)", "equivalent_wavevectors": 2, "frequency_cm-1": 16, "speed_km_per_s": 3.0, "lifetime_ps": 250, "percent_of_heat": 0.9}, {"branch": 3, "at": "q = (1/11, 1/9, 1/21)", "equivalent_wavevectors": 8, "frequency_cm-1": 61, "speed_km_per_s": 6.1, "lifetime_ps": 17, "percent_of_heat": 0.9}, {"branch": 2, "at": "q = (1/11, 1/9, 0)", "equivalent_wavevectors": 4, "frequency_cm-1": 32, "speed_km_per_s": 3.8, "lifetime_ps": 73, "percent_of_heat": 0.8}, {"branch": 3, "at": "q = (0, 1/9, 0)", "equivalent_wavevectors": 2, "frequency_cm-1": 41, "speed_km_per_s": 6.7, "lifetime_ps": 37, "percent_of_heat": 0.8}], "heat_capacity_weighted_anharmonic_linewidth_percent_of_frequency": 0.61, "cubic_forces_at_classical_thermal_displacements_percent_of_harmonic": 17, "four_phonon_percent_of_heat_carrying_phonons_scattering": 11, "tunnelling_percent_of_conductivity": 1}, "structure": {"cell": {"a": 5.435, "b": 6.202, "c": 3.001}, "sites": [["Ru", "2a", 0, 0, 0], ["As", "4g", 0.1708, 0.3668, 0]], "relaxed_in": "r²SCAN", "starting_structure": "a measured one from the Crystallography Open Database"}, "measured": ["The measured thermal conductivity of the lattice is 16 W/(m K), at room temperature, on a dense polycrystal (Fischer et al., Physical Chemistry Chemical Physics, 2018).", "Defects scatter too, so a real sample's value tends to lie below a perfect crystal's."], "ground_state": {"method": "r²SCAN", "program": "dft", "energy_above_hull_meV_per_atom": 0, "magnetic_order": "none"}, "notes_on_the_results": {"notes": ["The conductivity would be 19% higher without four-phonon scattering, and 3% lower in the relaxation-time approximation.", "Our own correction for the longest sound waves, which phono3py's mesh samples poorly, gives 6% of the conductivity.", "By the fitted force constants, the lowest optical mode at Γ is 134 cm⁻¹, moving the atoms mostly along c, with 94% of its kinetic energy on As; and the lowest mode of the waves that double the cell, at q = (0, 1/2, 0), is 82 cm⁻¹, moving the atoms mostly along c, with 68% of its kinetic energy on As and 32% on Ru.", "A separate calculation of its harmonic spectrum, by frozen waves, found no imaginary mode at its own wavevectors.", "The remaining notes are on the crystal's structure and ground state.", "At its size, the gap in r²SCAN is typically 20 to 40% too narrow, by our tests, and can be under half the real one."]}, "run_times": {"this_property": ["Drawing of randomly displaced supercells: 1 s on 4 vCPUs (Intel Xeon).", "r²SCAN single point, 158 runs: from 13 s (18 atoms, 18 k-points) to 43 s (30 atoms, 18 k-points) on 4 vCPUs (AMD EPYC), summing to 61 min.", "r²SCAN single point, 2 runs (30 atoms, 3×3×3 k-mesh): 18 to 56 s each on 16 vCPUs.", "r²SCAN DFPT permittivity and Born charges with their ground state (6 atoms, 224 k-points, further k-points of its own for the field's response): 25 s on 16 vCPUs (Intel Xeon).", "phono3py and FourPhonon, phonon Boltzmann transport with three-phonon scattering and randomly sampled four-phonon processes, after a fit of force constants to given forces (6 atoms, 2,079 three-phonon q-points): 4.1 min on 16 vCPUs (Intel Xeon).", "Together these used 5.6 vCPU-hours."]}}